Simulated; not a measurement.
{"formula": "C7H6Cl2OS", "space_group": "P2_12_12_1", "property": "spin–orbit splittings at the band edges", "method": {"name": "r²SCAN with spin–orbit coupling", "program": "dft", "known_error": "In our tests on 11 semiconductors with no atom heavier than tellurium, r²SCAN's split-off energies were typically 5% under the measured ones (in Carrier and Wei, arXiv:cond-mat/0403409), while its gaps are usually too narrow, and its spin splittings have had only one test against measurement (Sakano et al., arXiv:1205.3005)."}, "notes": ["The bands, and so the gap, were made self-consistent with spin–orbit coupling, with no atom moved.", "Coordinates of k are in the reciprocal axes of the conventional cell.", "The remaining notes are on the crystal's structure and ground state.", "In a crystal of molecules, the gap in r²SCAN+rVV10 was typically 35 to 45% narrower than by G₀W₀ in our tests."], "values": {"r²SCAN_gap_without_the_coupling_eV": 3.61, "r²SCAN_gap_with_the_coupling_eV": 3.61, "valence_top_at": "zone-boundary point k = (0.5, 0, 0.5)", "conduction_bottom_at": "near k = (0.38, 0, 0)", "valence_spin_splitting_meV": 0, "conduction_spin_splitting_meV": 0}, "structure": {"cell": {"a": 4.491, "b": 9.126, "c": 20.335}, "sites": [["C", "4a", 0.0444, 0.1195, 0.4124], ["C", "4a", 0.0657, 0.8543, 0.4232], ["C", "4a", 0.1526, 0.9937, 0.4426], ["C", "4a", 0.1343, 0.34, 0.1286], ["C", "4a", 0.156, 0.605, 0.1391], ["C", "4a", 0.2244, 0.4817, 0.2898], ["C", "4a", 0.2395, 0.4653, 0.1595], ["H", "4a", 0.1141, 0.2265, 0.4294], ["H", "4a", 0.0636, 0.3922, 0.2879], ["H", "4a", 0.1527, 0.7585, 0.448], ["H", "4a", 0.1262, 0.5894, 0.2827], ["H", "4a", 0.2106, 0.2331, 0.1446], ["H", "4a", 0.248, 0.701, 0.1631], ["O", "4a", 0.0825, 0.209, 0.7676], ["S", "4a", -0.0008, 0.551, 0.7256], ["Cl", "4a", 0.0876, 0.5219, 0.8668], ["Cl", "4a", 0.1001, 0.9884, 0.0076]], "relaxed_in": "r²SCAN+rVV10", "starting_structure": "a measured one from the Crystallography Open Database"}, "ground_state": {"method": "r²SCAN+rVV10", "program": "dft", "energy_above_hull_meV_per_atom": 262, "magnetic_order": "none"}, "notes_on_the_results": {"notes": ["Without the coupling, neither edge is a threefold level that lies clear of the other bands, so no split-off energy is given.", "Spins at the valence edge: the band's two branches lie within 1 meV of each other. At the zone-boundary point k = (0.5, 0, 0.5) the level is fourfold, or nearly, so no one linear coefficient describes it.", "Spins at the conduction edge: the band's two branches lie within 1 meV of each other. The edge lies 0.175 Å⁻¹ from the zone-boundary point k = (0.5, 0, 0), where time reversal makes them meet, and 40 meV lower than the band there. That is more than the splitting, so the edge has been moved by something else, and no linear coefficient describes it.", "The remaining notes are on the crystal's structure and ground state.", "Its volume ends 6% smaller than in the measured structure from which it began. The calculation leaves out thermal and zero-point expansion."]}, "run_times": {"this_property": ["r²SCAN single point (68 atoms, 12 k-points): 55 s on 4 vCPUs (Intel Xeon).", "r²SCAN single point (68 atoms, 56 k-points): 82 s on 16 vCPUs (Intel Xeon).", "r²SCAN single point with band energies, 3 runs (68 atoms, 12 k-points): from 43 s (bands at 8 k-points) to 59 s (bands at 16 k-points) on 16 vCPUs (Intel Xeon), summing to 2.7 min.", "r²SCAN+SOC single point with band energies (68 atoms, 12 k-points, with a search for the band edges over many further k-points): 8.3 min on 16 vCPUs (Intel Xeon).", "Together these used 3.4 vCPU-hours."]}}